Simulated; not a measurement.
{"formula": "Sr2ScSbO6", "space_group": "P2_1/c", "property": "point defect", "of": {"defect": "N on O's site", "site": ["O", "4e", 0.3098, 0.2333, 0.0297]}, "method": {"name": "HSE06 supercell at one k-point, with the atoms held where r²SCAN left them after a search in PBEsol, and corrected for its size", "program": "VASP 6.6.1, with our DFT code for the band gap and the permittivities, and pydefect 0.10.1 for the correction"}, "notes": ["Charges from +1 to −1 were calculated, in a supercell of 80 atoms whose images lie 11.4 Å apart. There, at one mean-value k-point, away from Γ, VASP relaxed twelve defect structures with PBEsol, and then, with r²SCAN, the best at each charge that the defect held. A relaxation stops, often at its first step in the second functional, once it is predicted to gain under 4 meV more in the first or 8 meV in the second, and that gain is counted. One that runs out of steps may have up to 50 meV left. The size correction (after Kumagai and Oba) uses a static permittivity of 18 to 21 by axis. Of three sites it is on the one that is lowest at a charge of −1, by 0.01 and 0.01 eV in PBEsol. Its other charges were started only there, and on another site its levels may differ.", "VASP then ran HSE06 on three of the defect's structures and on the perfect cell, with the atoms held. Those are the states that were stable in r²SCAN or might become so, and the hybrid hasn't tested any other charge. The valence-band top is the perfect cell's highest level, moved by r²SCAN's step from its k-point to the true top, and the gap of 5.7 eV is HSE06's by our DFT code. These values leave out spin–orbit coupling, which hardly changes the ground state's gap.", "Each charge's spin was chosen at a k-point that splits degenerate levels, and in PBEsol unless another came close there, so a higher one may be the true one. Only the nearest neighbours are listed, so longer bonds may be left out.", "The remaining notes are on the crystal's structure and ground state.", "The gap in r²SCAN is typically 20 to 30% too narrow, by our tests."], "caution": "Some of these results are doubtful; see the notes after them.", "values": {"host_band_gap_eV": 5.71, "stable_charges": [1, 0, -1], "transition_levels": [{"charges": "+1/0", "above_valence_band_eV": 1.4, "below_conduction_band_eV": 4.31}, {"charges": "0/-1", "above_valence_band_eV": 2.25, "below_conduction_band_eV": 3.45}]}, "structure": {"cell": {"a": 5.7, "b": 5.689, "c": 9.848, "beta": 125.3}, "sites": [["Sr", "4e", 0.254, 0.0167, 0.7503], ["Sc", "2a", 0, 0, 0], ["Sb", "2d", 0.5, 0, 0.5], ["O", "4e", 0.2001, 0.0074, 0.2568], ["O", "4e", 0.2641, 0.7212, 0.0296], ["O", "4e", 0.3098, 0.2333, 0.0297]], "relaxed_in": "r²SCAN", "starting_structure": "a calculated one from the Materials Project"}, "ground_state": {"method": "r²SCAN", "program": "our DFT code", "energy_above_hull_meV_per_atom": 0, "magnetic_order": "none"}, "notes_on_the_results": {"notes": ["As the Fermi level rises through the gap, the defect's charge goes from +1 to 0, then −1. (+1/0) lies 1.40 eV above the valence-band top and 4.31 eV below the conduction-band bottom. (0/−1) lies 2.25 eV above the valence-band top and 3.45 eV below the conduction-band bottom.", "Counting from the valence-band top, the study from r²SCAN's energies, in the same gap, has (+1/0) at 1.47 eV; (0/−1) at 2.30 eV.", "At a charge of −1, it has 1 Sb at 1.96 Å, 1 Sc at 2.01 Å and 3 Sr at 2.60 to 2.77 Å, where O had 1 Sb at 1.98 Å, 1 Sc at 2.09 Å and 3 Sr at 2.58 to 2.86 Å. At a charge of 0, with one unpaired electron and 79% of the atoms' spin on one N, it has 1 Sb at 2.02 Å, 1 Sc at 2.15 Å and 3 Sr at 2.68 to 2.83 Å, where O had 1 Sb at 1.98 Å, 1 Sc at 2.09 Å and 3 Sr at 2.58 to 2.86 Å. At a charge of +1, with two unpaired electrons and 75% of the atoms' spin on one N, it has 1 Sb at 2.09 Å, 1 Sc at 2.23 Å and 3 Sr at 2.81 to 2.95 Å, where O had 1 Sb at 1.98 Å, 1 Sc at 2.09 Å and 3 Sr at 2.58 to 2.86 Å.", "HSE06 often makes so wide a gap too narrow, by a few tenths of an eV or, in the widest, by over 2 eV, so levels may lie further from one edge or both than is given, and one just inside the true gap may be missed."], "on_the_method": {"known_error": "Only two deep acceptors' levels were checked, which were 0.06 and 0.13 eV deeper than measured."}}, "run_times": {"this_property": ["Our DFT code, r²SCAN single point (20 atoms, 36 k-points): 11 s on 4 vCPUs (Intel Xeon 6975P-C).", "Our DFT code, HSE06 single point with band energies (20 atoms, 24 k-points, bands at 3 k-points): 95 s on 16 vCPUs (Intel Xeon).", "Our DFT code, r²SCAN single point with band energies (20 atoms, 80 k-points, bands at 4 k-points): 30 s on 4 vCPUs (Intel Xeon).", "Our DFT code, r²SCAN DFPT Γ-point phonons, permittivity and Born charges with their ground state (20 atoms, 36 k-points, further k-points of its own for the field's response): 43 s on 16 vCPUs (AMD EPYC).", "pydefect, finite-size charge corrections, 14 runs: 2 to 3 s each on 4 vCPUs, summing to 29 s.", "Its runs, timed or not, include those on the perfect crystal, and the semilocal search for the defect's structures."]}}